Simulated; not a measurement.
{"formula": "Bi2W3O10(TeO3)2", "space_group": "C2/c", "property": "effective masses", "method": {"name": "r²SCAN without spin–orbit coupling or phonons, as the bare bands' conductivity masses, averaged over each edge's carriers at 300 K", "program": "The DFT code and BoltzTraP2 26.3.1"}, "notes": ["A carrier's mass is the harmonic mean over directions.", "The distance to the next band is the least at one k-point, among the states within 0.1 eV of the edge.", "Spin–orbit coupling on its heavy atoms can change the masses markedly.", "Coordinates of k are in the reciprocal axes of the conventional cell.", "The remaining notes are on the crystal's structure and ground state.", "With spin–orbit coupling a gap in r²SCAN is usually too narrow, so it needn't be nearer the real one than the gap without."], "caution": "Some of these results are doubtful; see the notes after them.", "values": {"electron_mass_mₑ": 4.8, "electron_masses_by_direction_mₑ": {"at 8° from the normal to the bc plane": 4.1, "along b": 5.2, "at 8° from c": 5.3}, "electron_density_of_states_mass_mₑ": 9.1, "effective_density_of_conduction_states_at_300_K_per_cm3": 6.9e+20, "conduction_bottom_at": "Γ", "distance_to_the_next_conduction_band_eV": 0.0, "hole_mass_mₑ": 6.2, "hole_masses_by_direction_mₑ": {"at 2° from c": 3.4, "along b": 6.3, "at 2° from the normal to the bc plane": 34}, "hole_density_of_states_mass_mₑ": 6.7, "effective_density_of_valence_states_at_300_K_per_cm3": 4.4e+20, "valence_top_at": "Γ", "distance_to_the_next_valence_band_eV": 0.0}, "structure": {"cell": {"a": 21.457, "b": 5.57, "c": 12.953, "beta": 124.2}, "sites": [["Bi", "8f", 0.2227, 0.1726, 0.3443], ["W", "4e", 0, 0.3605, 0.25], ["W", "8f", 0.1276, 0.145, 0.9646], ["Te", "8f", 0.0936, 0.303, 0.6555], ["O", "8f", 0.0436, 0.343, 0.8763], ["O", "8f", 0.0476, 0.1548, 0.3753], ["O", "8f", 0.0848, 0.4173, 0.2391], ["O", "8f", 0.1202, 0.111, 0.794], ["O", "8f", 0.1256, 0.0644, 0.0971], ["O", "8f", 0.1964, 0.3722, 0.0295], ["O", "8f", 0.1925, 0.3943, 0.7183], ["O", "8f", 0.1953, 0.1145, 0.4909]], "relaxed_in": "r²SCAN", "starting_structure": "a calculated one from the Materials Project"}, "ground_state": {"method": "r²SCAN", "program": "dft", "energy_above_hull_meV_per_atom": 0, "magnetic_order": "none"}, "notes_on_the_results": {"notes": ["With spin–orbit coupling the conduction bottom is at a point near k = (0.58, 0.25, −0.25), so the electrons' masses may differ from these.", "The remaining notes are on the crystal's structure and ground state.", "The ground state's band edges weren't searched for again with spin–orbit coupling, so its gap with that may be too wide.", "Without spin–orbit coupling, a wide gap in r²SCAN of an oxide of Bi is typically within about 10% of the measured edge of absorption."], "on_the_method": {"known_error": "We have no test on bands as narrow as its electrons' and holes', whose masses depend strongly on the functional, and whose real carriers often hop as small polarons."}}, "run_times": {"this_property": ["r²SCAN single point with band energies, 6 runs (46 atoms, 24 k-points): from 13 s (bands at 1 k-point) to 2.0 min (bands at 320 k-points) on 16 vCPUs (AMD EPYC), summing to 6.9 min.", "BoltzTraP2, band interpolation and Boltzmann transport (46 atoms, 16 bands, 478 irreducible k-points): 7 s on 4 vCPUs (AMD EPYC).", "Together these used 1.8 vCPU-hours."]}}